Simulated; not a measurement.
{"formula": "La3Au2Ge4", "space_group": "C2/m", "property": "plasma frequency and Fermi velocity", "method": {"name": "r²SCAN", "program": "The DFT code and BoltzTraP2 26.3.1", "known_error": "In our tests on 28 metals, its plasma frequencies missed the measured ones by 13% in the median and were mostly too high, most of all in the magnets Fe and FeSn, at 1.7 and 2.6 times the measured."}, "notes": ["BoltzTraP2 interpolated the bands from 2023 irreducible k-points. The sums over the Fermi surface are at 300 K, without spin–orbit coupling. The plasma frequency is Drude's, unscreened. All electrons are taken to have one mean free path λ, which isn't calculated. Correlations that make electrons heavier are left out."], "structure": {"cell": {"a": 11.449, "b": 4.432, "c": 8.654, "beta": 100.92}, "sites": [["La", "2a", 0, 0, 0], ["La", "4i", 0.3366, 0, 0.3305], ["Au", "4i", 0.3841, 0, 0.7164], ["Ge", "4i", 0.0526, 0, 0.3853], ["Ge", "4i", 0.2856, 0, 0.954]], "relaxed_in": "r²SCAN", "starting_structure": "a calculated one from the Alexandria database"}, "values": {"plasma_frequency_eV": 2.7, "rms_fermi_velocity_1e5_m_per_s": 3.62, "resistivity_times_mean_free_path_1e-16_ohm_m2": 28.3, "lowest_plasma_frequency_eV": 1.95, "highest_plasma_frequency_eV": 3.4, "resistivity_times_mean_free_path_along_best_axis_1e-16_ohm_m2": 20.9, "resistivity_times_mean_free_path_along_worst_axis_1e-16_ohm_m2": 41.2}, "ground_state": {"method": "r²SCAN", "program": "dft", "energy_above_hull_meV_per_atom": 0, "magnetic_order": "none"}, "notes_on_the_results": {"notes": ["The plasma frequency is 3.40 eV along b, 2.55 at 7° from [10−1] and 1.95 at 23° from [101], with a root mean square of 2.70. On their own k-mesh, these sums have 0.51 states per eV and atom at the Fermi level.", "The resistivity times λ is 20.9 × 10⁻¹⁶ Ω m² along b, 29.4 at 2° from [10−1] and 41.2 at 18° from [101], with a harmonic mean of 28.3."]}, "run_times": {"this_property": ["r²SCAN single point with band energies, 7 runs (9 atoms, 200 k-points): from 14 s (bands at 112 k-points) to 52 s (bands at 2,023 k-points) on 16 vCPUs (AMD EPYC), summing to 3.2 min.", "BoltzTraP2, band interpolation and Boltzmann transport, 4 runs (9 atoms, 5 bands): from 4 s (112 irreducible k-points) to 25 s (2,023 irreducible k-points) on 4 vCPUs (AMD EPYC), summing to 38 s.", "Together these used 54 vCPU-minutes."]}}